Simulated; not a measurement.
{"formula": "BiAuCl6", "space_group": "P-1", "property": "surface energy and band edges", "of": {"face": "(1 0 -1)", "termination": "Cl (out of BiCl), with Cl at 1.99 Å, Au at 2.22 Å, half a plane of Cl at 2.44 Å, 4 Cl at 3.83 Å, Cl at 3.97 Å, Cl at 4.10 Å, Cl at 4.19 Å, Cl at 4.45 Å, Cl at 4.59 Å, Bi (out of BiCl) at 4.86 Å and Bi at 5.33 Å beneath it as cut"}, "method": {"name": "r²SCAN+rVV10 on a slab", "program": "dft"}, "notes": ["The cut isn't flat, but goes round some atoms.", "The cut breaks 1.5 Bi–Cl (3.03 Å) bonds per nm², besides 1.5 Bi–Cl (3.11 Å) contacts, for the two new faces together.", "The slab is bare and stoichiometric. A learned potential (PET-OMat) chose its cut and starting positions, from which r²SCAN+rVV10 relaxed it.", "The values leave out spin–orbit coupling.", "The remaining notes are on the crystal's structure and ground state.", "In our tests on compounds of Rh, Ir, Pd, Pt or Au with oxygen or a halogen, the gap in r²SCAN+rVV10 was typically 30 to 50% narrower than HSE06's, which may itself be too wide."], "caution": "Some of these results are doubtful; see the notes after them.", "values": {"surface_energy_J_per_m2": null, "ionisation_energy_eV": null, "electron_affinity_eV": null}, "structure": {"cell": {"a": 6.869, "b": 10.105, "c": 13.688, "alpha": 105.51, "beta": 94.56, "gamma": 109.81}, "sites": [["Bi", "2i", 0.0259, 0.6866, 0.1297], ["Bi", "2i", 0.4069, 0.0737, 0.3791], ["Au", "1a", 0, 0, 0], ["Au", "1h", 0.5, 0.5, 0.5], ["Au", "2i", 0.2987, 0.6358, 0.7672], ["Cl", "2i", 0.0114, 0.942, 0.2754], ["Cl", "2i", 0.0472, 0.4661, 0.2176], ["Cl", "2i", 0.2249, 0.2857, 0.4896], ["Cl", "2i", 0.2427, 0.9522, 0.5146], ["Cl", "2i", 0.246, 0.9024, 0.0342], ["Cl", "2i", 0.2575, 0.1995, 0.9767], ["Cl", "2i", 0.2503, 0.8445, 0.7537], ["Cl", "2i", 0.2688, 0.5657, 0.0206], ["Cl", "2i", 0.2714, 0.6209, 0.4983], ["Cl", "2i", 0.342, 0.4218, 0.7739], ["Cl", "2i", 0.3564, 0.2619, 0.2473], ["Cl", "2i", 0.4086, 0.8145, 0.261]], "relaxed_in": "r²SCAN+rVV10", "starting_structure": "a measured one from the Crystallography Open Database", "slab": {"atoms": 64, "thickness_A": 12.4, "surface_cell": {"a": 10.11, "b": 14.17, "gamma": 73.1}}}, "ground_state": {"method": "r²SCAN+rVV10", "program": "dft", "energy_above_hull_meV_per_atom": 0, "magnetic_order": "none"}, "notes_on_the_results": {"notes": ["More than 3.5 Å below the face, neighbouring atoms move 0.5 Å against each other as the slab relaxes, so it may no longer be a piece of this crystal. So its figures are unreliable, and none is given as a value."], "on_the_method": {"known_error": "None applies, since it gives no value."}}, "run_times": {"this_property": ["The learned potential PET-OMat, first guess at the structure, which DFT may not use (32 atoms): 12 s on 4 vCPUs (Intel Xeon).", "The learned potential PET-OMat, screening and relaxations of candidate slabs, 5 runs: from 3.0 min (at most 128 atoms, 1 face) to 8.8 min (at most 128 atoms, 13 faces) on 16 vCPUs, summing to 24 min.", "r²SCAN+rVV10 relaxation in a fixed cell, 7 runs (cell with vacuum): from 2.0 min (64 atoms, 4 k-points, 9 steps) to 9.5 min (192 atoms, 4 k-points, 11 steps) on 16 vCPUs, summing to 32 min.", "r²SCAN+rVV10 single point, 26 runs: from 10 s (32 atoms, 12 k-points) to 8.8 min (96 atoms, 24 k-points, cell with vacuum) on 16 vCPUs, summing to 61 min.", "r²SCAN+rVV10 single point with band energies, 5 runs: from 14 s (32 atoms, 18 k-points, bands at 1 k-point) to 10 min (192 atoms, 4 k-points, bands at 10 k-points, cell with vacuum) on 16 vCPUs (Intel Xeon), summing to 19 min.", "HSE06 single point with band energies (32 atoms, 8 k-points, bands at 3 k-points): 43 s on 32 vCPUs (Intel Xeon).", "HSE06 single point, 3 runs (cell with vacuum): from 5.2 min (96 atoms, 2 k-points) to 23 min (96 atoms, 4 k-points) on 16 vCPUs (Intel Xeon), summing to 41 min.", "Together these used 48 vCPU-hours.", "These runs were for 8 cuts of its faces together."]}}